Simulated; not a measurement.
{"formula": "CaPdSn3", "space_group": "I4mm", "property": "electric field gradients and quadrupole couplings", "method": {"name": "r²SCAN", "program": "our DFT code", "known_error": "In our tests on 74 crystals, 83 quadrupole couplings of various elements lay typically 10% from the measured ones, and within 25% four times in five, though small ones can be far off."}, "notes": ["The gradients are for atoms at rest. Vzz is the tensor's principal value of largest size. A coupling is the size of eQVzz/h, for the isotope's tabulated quadrupole moment Q (Stone, IAEA, INDC(NDS)-0833, 2021). A site's number counts its element's sites in the structure's order.", "Spin–orbit coupling is left out, which can move the gradients at and beside Sn. In our tests it moved some heavy elements' by next to nothing, and Bi's in Bi₂Se₃ by over half.", "The gradient at Pd is what is left of large parts that cancel. In our repeats of gradients over 0.3 × 10²¹ V/m² that passed our other checks, our DFT code's and VASP's sizes differed by over a quarter at 3 of 36 sites of Pd and 12 of 55 of Pt.", "The remaining notes are on the crystal's structure and ground state.", "r²SCAN puts grey tin, the reference for Sn, about 0.1 eV per atom too far below white tin, the metal (against the real difference in Mehl et al., arXiv:2010.07168). So a metal's formation energy can be about 0.1 eV too high for each Sn atom, as our fit to measured intermetallics also finds, with a wide scatter. That changes its energy above the hull only where elemental Sn is a competing phase."], "caution": "Some of these results are doubtful; see the notes after them.", "structure": {"cell": {"a": 4.703, "c": 11.547}, "sites": [["Ca", "2a", 0, 0, 0], ["Pd", "2a", 0, 0, 0.3684], ["Sn", "2a", 0, 0, 0.5914], ["Sn", "4b", 0, 0.5, 0.2574]], "relaxed_in": "r²SCAN", "starting_structure": "a guess, made by putting other elements into another crystal's structure, and relaxing or resizing it with learned potentials"}, "values": {"sites": {"Ca": {"Vzz_1e21_V_per_m2": 1.03, "asymmetry": 0.0, "Vzz_axis": "along c", "isotope": "43Ca", "quadrupole_coupling_size_MHz": 1.01, "highest_NQR_line_MHz": 0.217}, "Pd": {"Vzz_1e21_V_per_m2": -3.23, "asymmetry": 0.0, "isotope": "105Pd", "quadrupole_coupling_size_MHz": 51.5, "highest_NQR_line_MHz": 15.5}, "Sn1": {"Vzz_1e21_V_per_m2": -11.6, "asymmetry": 0.0}, "Sn2": {"Vzz_1e21_V_per_m2": 15.1, "asymmetry": 0.14}}}, "ground_state": {"method": "r²SCAN", "program": "our DFT code", "energy_above_hull_meV_per_atom": 62, "magnetic_order": "none"}, "notes_on_the_results": {"notes": ["At Pd, Sn1 and Sn2, a coarser mesh of k-points may change the gradient by up to a quarter, or by 0.04 × 10²¹ V/m² where it is small."]}, "run_times": {"this_property": ["Our DFT code, r²SCAN single point with electric field gradients, 2 runs (5 atoms): 30 s (1,600 k-points) and 52 s (3,087 k-points) on 4 vCPUs (Intel Xeon)."]}}